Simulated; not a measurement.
{"formula": "Ba2PtAu3Sb4", "space_group": "P-4m2", "property": "relaxed structure and formation energy", "method": {"name": "r²SCAN+rVV10", "program": "dft"}, "notes": ["A learned potential took the relaxation's first steps, and DFT finished it. No distortion of lower symmetry was looked for, except any that an order of spins or orbitals brings, so the crystal may be unstable against one.", "The values with spin–orbit coupling rest on a further run, with no atom moved. All the others leave it out.", "The hull is built from a list of measured and predicted phases of these elements, in the same method. Most of those were relaxed by a learned potential and then loosely by DFT, which in a few left the potential's cell as it was.", "In our tests the cohesive energies of 22 transition metals missed by 0.4 eV per atom on average, and a compound carries its elements' errors in proportion.", "The states at the Fermi level are averaged over about 0.1 eV.", "A label such as Au1 counts that element's sites, in the structure's order.", "The formation energy is relative to bcc Ba, fcc Pt, fcc Au and rhombohedral Sb.", "Our list of phases has no other structure of this formula, so none was compared."], "values": {"formation_energy_eV_per_atom": -0.685, "energy_above_hull_meV_per_atom": 110, "cohesive_energy_eV_per_atom": 4.0, "band_gap_eV": 0.0, "states_at_fermi_level_per_eV_per_atom": 0.39, "unenhanced_sommerfeld_coefficient_mJ_per_K2_per_mol_of_atoms": 0.92, "density_g_per_cm3": 9.96, "volume_Å3_per_atom": 25.8, "magnetic_order": "none", "formation_energy_with_spin_orbit_eV_per_atom": -0.68, "band_gap_with_spin_orbit_eV": 0.0, "states_at_fermi_level_with_spin_orbit_per_eV_per_atom": 0.39, "dimensions_of_bonding": 3, "is_polar": false, "nearest_neighbours_Å": {"Au–Sb": 2.71, "Pt–Sb": 2.76, "Ba–Pt": 3.57}, "neighbours": {"Ba": "2 Pt at 3.57 Å, 6 Au (2 at 3.57 and 4 at 3.72 Å) and 9 Sb (4 at 3.69, 4 at 3.73 and 1 at 3.88 Å)", "Pt": "4 Sb at 2.76 Å, 4 Au at 3.45 Å and 4 Ba at 3.57 Å", "Au1": "4 Sb at 2.76 Å, 4 Pt at 3.45 Å and 4 Ba at 3.57 Å", "Au2": "5 Sb (1 at 2.71 and 4 at 2.83 Å) and 4 Ba at 3.72 Å", "Sb1 and Sb2": "4 Au at 2.83 Å, 4 Sb at 3.45 Å and 4 Ba at 3.73 Å [distorted cuboctahedron]", "Sb3": "3 Au (1 at 2.71 and 2 at 2.76 Å), 2 Pt at 2.76 Å and 5 Ba (4 at 3.69 and 1 at 3.88 Å)"}, "lowest_mixture_of_other_formulas": [{"formula": "BaAuSb", "space_group": "P6_3/mmc", "share_of_atoms": 0.6, "formation_energy_eV_per_atom": -1.061, "structure_is_from": "the Materials Project"}, {"formula": "PtSb2", "space_group": "Pa-3", "share_of_atoms": 0.3, "formation_energy_eV_per_atom": -0.53, "structure_is_from": "the Materials Project"}, {"formula": "Au", "share_of_atoms": 0.1}], "energy_above_that_mixture_meV_per_atom": 110}, "structure": {"cell": {"a": 4.88, "c": 10.836}, "sites": [["Ba", "2g", 0, 0.5, 0.24], ["Pt", "1a", 0, 0, 0], ["Au", "1b", 0.5, 0.5, 0], ["Au", "2g", 0, 0.5, 0.6317], ["Sb", "1c", 0.5, 0.5, 0.5], ["Sb", "1d", 0, 0, 0.5], ["Sb", "2g", 0, 0.5, 0.8817]], "relaxed_in": "r²SCAN+rVV10", "before_relaxation": {"source": "a calculated one from the Alexandria database", "space_group": "P-4m2", "cell": {"a": 4.918, "c": 11.124}, "sites": [["Ba", "2g", 0, 0.5, 0.2405], ["Pt", "1a", 0, 0, 0], ["Au", "1b", 0.5, 0.5, 0], ["Au", "2g", 0, 0.5, 0.6351], ["Sb", "1c", 0.5, 0.5, 0.5], ["Sb", "1d", 0, 0, 0.5], ["Sb", "2g", 0, 0.5, 0.882]]}}, "notes_on_the_results": {"notes": ["No lower state came from starting with parallel spins."], "on_the_method": {"known_error": "On compounds with a large volume per atom in our tests, it missed measured formation enthalpies by 0.06 eV per atom and volumes by 1.7% on average. Its competing phases and elements may have used any of our builds. Put on one zero, their energies agreed within 0.13 meV per atom in nine of ten, but about one magnetic run in fifty ended in another state."}}, "run_times": {"relaxation_and_ground_state": ["The learned potential PET-MAD, first guess at the structure, which DFT may not use (10 atoms): 16 s on 4 vCPUs (AMD EPYC).", "r²SCAN+rVV10 single point, 5 runs (10 atoms): from 18 s (128 k-points, light settings) to 43 s (384 k-points) on 4 vCPUs (Intel Xeon), summing to 2.4 min.", "r²SCAN+rVV10 relaxation, 2 runs (10 atoms): 14 s (144 k-points, 5 steps) and 33 s (384 k-points, 6 steps) on 16 vCPUs (Intel Xeon).", "r²SCAN+rVV10 single point with band energies (10 atoms, 192 k-points, bands at 104 k-points): 14 s on 16 vCPUs (AMD EPYC).", "r²SCAN+rVV10 single point with density of states (10 atoms, 72 k-points, 576-point k-mesh for the density of states): 14 s on 16 vCPUs (Intel Xeon).", "r²SCAN+rVV10+SOC single point with density of states (10 atoms, 72 k-points, 576-point k-mesh for the density of states): 50 s on 16 vCPUs (Intel Xeon).", "Together these used 44 vCPU-minutes."]}}